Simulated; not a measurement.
{"formula": "Ag3VSe3S", "space_group": "R3m", "property": "band gap", "method": {"name": "HSE06, without phonons or spin–orbit coupling, but for the values that name the coupling", "program": "dft", "known_error": "In our tests on nine compounds of Cu with an early transition metal, HSE06 was usually too wide, by 0.3 eV on average, and in two such oxides of Ag it was within 0.25."}, "notes": ["Coordinates of k are in the reciprocal axes of the conventional cell."], "values": {"band_gap_eV": 1.55, "gap_type": "indirect", "valence_top_at": "zone-boundary point k = (0, 0, 1.5)", "conduction_bottom_at": "zone-boundary point k = (0.5, 0, 0.5)", "least_direct_gap_eV": 1.85, "least_direct_gap_at": "zone-boundary point k = (0, 0.5, 1)", "band_gap_with_spin_orbit_eV": 1.53}, "structure": {"cell": {"a": 8.378, "c": 10.852}, "sites": [["Ag", "9b", 0.1674, 0.8326, 0], ["V", "3a", 0, 0, 0.1655], ["Se", "9b", 0.1562, 0.8438, 0.2374], ["S", "3a", 0, 0, 0.9614]], "relaxed_in": "r²SCAN+rVV10", "starting_structure": "a calculated one from the Open Quantum Materials Database"}, "ground_state": {"method": "r²SCAN+rVV10", "program": "dft", "energy_above_hull_meV_per_atom": 92, "band_gap_eV": 0.76, "magnetic_order": "none"}, "notes_on_the_results": {"notes": ["The gap with spin–orbit coupling is HSE06's, less the 0.02 eV that the coupling takes from the gap in r²SCAN on this structure."]}, "run_times": {"this_property": ["HSE06 single point with band energies (8 atoms, 80 k-points, bands at 3 k-points): 46 s on 16 vCPUs (AMD EPYC).", "r²SCAN single point, 2 runs (8 atoms): 10 s (54 k-points) and 15 s (196 k-points) on 4 vCPUs (AMD EPYC).", "r²SCAN single point with band energies, 3 runs (8 atoms, 108 k-points): from 9 s (bands at 8 k-points) to 44 s (bands at 26 k-points) on 4 vCPUs, summing to 85 s.", "r²SCAN+SOC single point with band energies (8 atoms, 80 k-points, with a search for the band edges over many further k-points): 29 s on 16 vCPUs (AMD EPYC).", "Together these used 27 vCPU-minutes.", "Of these, the runs added for a study of the band edges with spin–orbit coupling (methods run: r²SCAN, r²SCAN+SOC) used 15 vCPU-minutes.", "A calculation may also rest on runs that weren't added for it."]}}